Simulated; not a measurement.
{"formula": "Cr2B", "space_group": "Fddd", "property": "dilute substitutional solute", "of": {"solute": "O", "on_the_site_of": "B"}, "method": {"name": "r²SCAN supercell, relaxed in a fixed cell and corrected for its strain", "program": "dft", "known_error": "In pure non-magnetic metals, plain r²SCAN missed 22 measured heats of solution by 0.13 eV on average and up to 0.5, 32 changes of volume by 0.6 Å³ and up to 3.8, with transition metals' the worst, and 18 bindings with a vacancy by 0.07 eV and up to 0.2, and all three heats at saturation were 0.3 to 0.7 eV too high; no compound was checked; no magnet was checked in this functional."}, "notes": ["One atom of O took the place of one of B in an antiferromagnetic supercell of 96 atoms that repeats every 9.7 Å, and the atoms were relaxed in the fixed cell.", "The remaining notes are on the crystal's structure and ground state.", "r²SCAN puts the magnetic metals Cr, Fe and Co too low in energy beside many of their compounds, so one that has been made can seem unstable, most of all where that element is among its competing phases.", "r²SCAN can give a metal moments that are too large, or that the real one lacks, and can choose the wrong order."], "caution": "The crystal's structure or ground state is in some doubt; see the notes after the results.", "values": {"replaces": "B", "heat_of_solution_from_its_element_eV": -0.14, "chemical_potential_of_the_replaced_atom_for_that_heat_from_its_element_eV": -0.85, "heat_of_solution_at_saturation_eV": 3.92, "change_of_volume_Å3_per_solute_atom": 11.8}, "structure": {"origin_choice": 2, "cell": {"a": 4.228, "b": 7.338, "c": 14.582}, "sites": [["Cr", "16f", 0.125, 0.2908, 0.125], ["Cr", "16g", 0.125, 0.125, 0.5412], ["B", "16g", 0.125, 0.125, 0.2505]], "relaxed_in": "r²SCAN", "starting_structure": "a calculated one from the Materials Project"}, "ground_state": {"method": "r²SCAN", "program": "dft", "energy_above_hull_meV_per_atom": 58, "magnetic_order": "antiferromagnetic"}, "notes_on_the_results": {"notes": ["Its heat of solution on B is −0.14 eV, counted from O₂ molecules, so dissolving it gives off heat. By these energies the host lies above a mixture of other phases, and so can't grow in equilibrium. The conditions that those would set stand in for its growth, with a chemical potential, counted from the element at 0 K, of −0.85 eV for B. At saturation the heat on B is 3.92 eV, with chemical potentials, counted from the elements at 0 K, of −4.06 eV for O and −0.85 eV for B, in equilibrium with elemental Cr, solid CrB from the Materials Project and solid Cr₂O₃ from the Materials Project. The higher the heat at saturation, the less dissolves there. The other elements' sites weren't calculated, and may be cheaper. The host lies 58 meV per atom above its competing phases of other formulas, and is taken as level with them for the chemical potentials, which is a convention: setting them by the host and some of those phases could move a heat by many times that much.", "Relaxing moves the nearest atoms: 2 B by 0.24 Å outwards on average; 8 Cr by between 0.11 Å inwards and 0.10 Å outwards. The O ends 0.57 Å off the site, and as nearest neighbours has 4 Cr at 1.83 to 2.01 Å. By the cell's stress and the host's bulk modulus, each atom of O would swell the crystal by 11.8 Å³, or 126% of a mean atom's volume. For the fixed cell's strain, 0.05 eV has been taken off its energy there. For a large misfit, larger cells changed the heats by up to 0.2 eV in our three tests, and may change them by more. The O itself has next to no moment. The cell has a net moment of 0.22 μB.", "No site between the atoms was calculated. The cell was relaxed again after the O had been pushed 0.3 Å off its place, so that no symmetry could hold it. That gained no more than 0.02 eV. A lower form may still have been missed. Zero-point motion and the entropy of vibrations are left out.", "The remaining notes are on the crystal's structure and ground state.", "In its magnetic order, a distortion shifts atoms by up to 0.02 Å, which is averaged out in the structure that is given."]}, "run_times": {"this_property": ["Choice of a supercell: 2 s on 16 vCPUs (AMD EPYC).", "r²SCAN single point (12 atoms, 1,280 k-points, spin-polarised): 2.3 min on 16 vCPUs (AMD EPYC).", "r²SCAN single point, 2 runs (12 atoms, 1,280 k-points, spin-polarised): 2.0 to 2.3 min each on 16 vCPUs (AMD EPYC).", "r²SCAN single point (96 atoms, 160 k-points, spin-polarised): 12 min on 32 vCPUs (AMD EPYC).", "r²SCAN relaxation in a fixed cell, 3 runs (96 atoms, 24 k-points, spin-polarised): from 7.4 min (5 steps) to 11 min (8 steps) on 16 vCPUs (AMD EPYC), summing to 28 min.", "Together these used 16 vCPU-hours.", "Its runs, timed or not, include those on the perfect crystal, but not any shared ones behind its elements' energies and its competing phases."]}}